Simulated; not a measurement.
{"formula": "Li2VTeO6", "space_group": "Pnn2", "property": "orbital make-up of the electronic states", "method": {"name": "r²SCAN, with Löwdin's projections of the states", "program": "our DFT code", "known_error": "In our tests on 61 crystals, our DFT code and VASP agreed within 0.05 eV on a centre and 1 point on a share nine times in ten, but another choice of orbitals often changes a share by 10 to 60% of itself, and typically moves a centre by 0.1 eV, or by 0.3 for an early metal's d and 0.7 for a metal's p."}, "notes": ["Our DFT code projects the states on free atoms' orbitals, made orthogonal by Löwdin's method, and our own script averages over energy, so counts and shares are approximate.", "A shell's centre is the mean energy of the middle 80% of its filled states, over all its element's atoms, and its marks are the means around their 10% and 90% points. Its count includes its share of the bonds, so a formally empty shell has one too.", "What a shell has below the lowest energy that is counted, as in the 2s bands of N, O and F, is left out, so its count can be short.", "Energies are from the valence-band top, and states are counted down to −12 eV, or −17 for Te 5s. A shell may have gaps between its marks, so its centre is a mean and needn't be a level. Weight in a distant band can pull a mark far out, and the centre too.", "The shares of the highest filled and the lowest empty state are means over any states that are degenerate with them. Those within 0.3 eV can differ, since a flatter band nearby can outweigh that state.", "The rest of the states lies in shells that aren't named, such as most elements' outer s, or in no orbital, as between the atoms. Most metals' empty p shells aren't projected on, so their neighbours' counts and shares take in part of that weight.", "These states are calculated without spin–orbit coupling, which would split Te 5p.", "The remaining notes are on the crystal's structure and ground state.", "r²SCAN can choose the wrong magnetic order, or give one to a crystal that really has none."], "caution": "The crystal's structure or ground state is in some doubt; see the notes after the results.", "structure": {"cell": {"a": 4.862, "b": 5.075, "c": 8.238}, "sites": [["Li", "2a", 0, 0, 0], ["Li", "2b", 0, 0.5, 0.3892], ["V", "2a", 0, 0, 0.5968], ["Te", "2b", 0, 0.5, 0.7866], ["O", "4c", 0.2016, 0.3286, 0.6119], ["O", "4c", 0.201, 0.8244, 0.7734], ["O", "4c", 0.2462, 0.3513, 0.946]], "relaxed_in": "r²SCAN", "starting_structure": "a calculated one from the Open Quantum Materials Database"}, "values": {"filled_shells": {"V 3d": {"electrons_per_atom": 2.9, "centre_eV": -3.61, "lower_mark_eV": -6.8, "upper_mark_eV": 0.0}, "Te 5s": {"electrons_per_atom": 0.7, "centre_eV": -10.8, "lower_mark_eV": -11.0, "upper_mark_eV": -8.3}, "Te 5p": {"electrons_per_atom": 1.2, "centre_eV": -6.93, "lower_mark_eV": -7.4, "upper_mark_eV": -5.0}, "O 2p": {"electrons_per_atom": 5.0, "centre_eV": -3.96, "lower_mark_eV": -7.0, "upper_mark_eV": -2.2}}, "shares_within_0.3_eV_of_the_valence_band_top_percent": {"V 3d": 70, "O 2p": 25, "Te 5s": 2, "Te 5p": 1, "the rest": 2}, "shares_within_0.3_eV_of_the_conduction_band_bottom_percent": {"V 3d": 73, "O 2p": 20, "Te 5s": 4, "Te 5p": 1, "the rest": 3}, "shares_of_the_highest_filled_state_percent": {"V 3d": 75, "O 2p": 21, "Te 5p": 1, "Te 5s": 1, "the rest": 2}, "shares_of_the_lowest_empty_state_percent": {"V 3d": 73, "O 2p": 17, "Te 5s": 7, "the rest": 3}}, "ground_state": {"method": "r²SCAN", "program": "our DFT code", "energy_above_hull_meV_per_atom": 51, "magnetic_order": "antiferromagnetic"}, "notes_on_the_results": {"notes": ["The remaining notes are on the crystal's structure and ground state.", "Another structure of this formula, one built by analogy with a form of Li₂TiTeO₆, in space group Pc, lies 12 meV per atom below the crystal.", "Without a U, the gap in r²SCAN of a compound with moments on an open d shell can be several times too narrow."]}, "run_times": {"this_property": ["Our DFT code, r²SCAN single point with density of states (40 atoms, 5×5×5 k-mesh, 9×9×9 k-mesh for the density of states, spin-polarised): 1.9 min on 16 vCPUs (AMD EPYC)."]}}